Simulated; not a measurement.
{"formula": "La2Mg3Cu9", "space_group": "C222", "property": "relaxed structure and formation energy", "method": {"name": "r²SCAN", "program": "dft", "known_error": "On alloys and other crystals with few anions or none in our tests, it missed measured formation enthalpies by 0.05 eV per atom and volumes by 1.5% on average. Its competing phases and elements may have used any of our builds. Put on one zero, their energies agreed within 0.13 meV per atom in nine of ten, but about one magnetic run in fifty ended in another state."}, "notes": ["A learned potential took the relaxation's first steps, and DFT finished it. No distortion of lower symmetry was looked for, except any that an order of spins or orbitals brings, so the crystal may be unstable against one.", "The hull is built from a list of measured and predicted phases of these elements, in the same method. Most of those were relaxed by a learned potential and then loosely by DFT, which in a few left the potential's cell as it was.", "In our tests the cohesive energies of 22 transition metals missed by 0.4 eV per atom on average, and a compound carries its elements' errors in proportion.", "The states at the Fermi level are averaged over about 0.1 eV.", "A label such as Mg1 counts that element's sites, in the structure's order.", "The formation energy is relative to double hcp La, hcp Mg and fcc Cu.", "Our list of phases has no other structure of this formula, so none was compared."], "structure": {"cell": {"a": 5.294, "b": 9.385, "c": 9.351}, "sites": [["La", "4k", 0.25, 0.25, 0.746], ["Mg", "2a", 0, 0, 0], ["Mg", "2b", 0, 0.5, 0], ["Mg", "2c", 0.5, 0, 0.5], ["Cu", "2d", 0, 0, 0.5], ["Cu", "4k", 0.25, 0.25, 0.0673], ["Cu", "4k", 0.25, 0.25, 0.4381], ["Cu", "8l", 0.2328, 0.0639, 0.2561]], "relaxed_in": "r²SCAN", "before_relaxation": {"source": "a guess, made by putting other elements into another crystal's structure, and relaxing or resizing it with learned potentials", "space_group": "C222", "cell": {"a": 5.268, "b": 9.366, "c": 9.346}, "sites": [["La", "4k", 0.25, 0.25, 0.7471], ["Mg", "2a", 0, 0, 0], ["Mg", "2b", 0, 0.5, 0], ["Mg", "2c", 0.5, 0, 0.5], ["Cu", "2d", 0, 0, 0.5], ["Cu", "4k", 0.25, 0.25, 0.0668], ["Cu", "4k", 0.25, 0.25, 0.4399], ["Cu", "8l", 0.2312, 0.063, 0.2574]]}}, "values": {"formation_energy_eV_per_atom": -0.128, "energy_above_hull_meV_per_atom": 38, "cohesive_energy_eV_per_atom": 3.56, "band_gap_eV": 0.0, "states_at_fermi_level_per_eV_per_atom": 0.42, "unenhanced_sommerfeld_coefficient_mJ_per_K2_per_mol_of_atoms": 1.0, "density_g_per_cm3": 6.59, "volume_Å3_per_atom": 16.59, "magnetic_order": "none", "dimensions_of_bonding": 3, "is_polar": false, "nearest_neighbours_Å": {"Cu–Cu": 2.44, "Mg–Cu": 2.65, "Mg–Mg": 2.65, "La–Cu": 2.88}, "neighbours": {"La": "12 Cu at 2.88 to 3.25 Å", "Mg1 and Mg2": "2 Mg at 2.65 Å and 8 Cu at 2.76 to 2.85 Å", "Mg3": "10 Cu (2 at 2.65, 4 at 2.75 and 4 at 2.76 Å)", "Cu1": "2 Mg at 2.65 Å and 8 Cu (4 at 2.66 and 4 at 2.76 Å)", "Cu2": "4 Cu (2 at 2.49 and 2 at 2.93 Å), 4 Mg at 2.77 Å and 3 La (1 at 3.01 and 2 at 3.17 Å)", "Cu3": "6 Cu (2 at 2.44, 2 at 2.76 and 2 at 2.89 Å, the nearest two 92° apart), 2 Mg at 2.76 Å and 3 La (1 at 2.88 and 2 at 3.16 Å)", "Cu4": "5 Cu (4 at 2.44 to 2.74 and 1 at 3.07 Å), 3 Mg (1 at 2.75, 1 at 2.76 and 1 at 2.85 Å) and 3 La (1 at 2.95, 1 at 3.10 and 1 at 3.25 Å)"}, "shortest_distances_of_other_pairs_Å": {"La–Mg": 3.54}, "lowest_mixture_of_other_formulas": [{"formula": "LaMgCu5", "space_group": "Pnma", "share_of_atoms": 0.75, "formation_energy_eV_per_atom": -0.171, "structure_is_from": "Alexandria"}, {"formula": "LaMg2Cu", "space_group": "Cmcm", "share_of_atoms": 0.143, "formation_energy_eV_per_atom": -0.171, "structure_is_from": "OQMD"}, {"formula": "MgCu2", "space_group": "Fd-3m", "share_of_atoms": 0.107, "formation_energy_eV_per_atom": -0.126, "structure_is_from": "the Materials Project"}], "energy_above_that_mixture_meV_per_atom": 38}, "notes_on_the_results": {"notes": ["The relaxed crystal is itself among the listed phases, one built by analogy with a form of La₂Mg₃Ag₉.", "No lower state came from starting with parallel spins."]}, "run_times": {"relaxation_and_ground_state": ["The learned potential PET-MAD, first guess at the structure, which DFT may not use (14 atoms): 13 s on 4 vCPUs (Intel Xeon).", "r²SCAN single point, 2 runs (14 atoms): 15 s (180 k-points, light settings) and 33 s (48 k-points, spin-polarised) on 4 vCPUs.", "r²SCAN single point, 3 runs (14 atoms): from 15 s (180 k-points, spin-polarised, light settings) to 30 s (384 k-points) on 16 vCPUs (Intel Xeon), summing to 71 s.", "r²SCAN relaxation (14 atoms, 180 k-points, 5 steps): 19 s on 16 vCPUs (Intel Xeon).", "r²SCAN single point with band energies (14 atoms, 180 k-points, bands at 210 k-points): 45 s on 16 vCPUs (Intel Xeon).", "Together these used 40 vCPU-minutes."]}}